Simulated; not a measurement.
{"formula": "C16H10BrF3N2O", "space_group": "P-1", "property": "effective masses", "method": {"name": "r²SCAN+rVV10 without spin–orbit coupling or phonons, as the bare bands' conductivity masses, averaged over each edge's carriers at 300 K", "program": "The DFT code and BoltzTraP2 26.3.1"}, "notes": ["A carrier's mass is the harmonic mean over directions.", "The distance to the next band is the least at one k-point, among the states within 0.1 eV of the edge.", "A density-of-states mass gives the effective density of states at 300 K, and can lie under the conductivity mass where a band isn't parabolic.", "Values are capped at 50 mₑ. A heavier mass is only rough, and the interpolation's noise can make it far too light.", "Coordinates of k are in the reciprocal axes of the conventional cell.", "The remaining notes are on the crystal's structure and ground state.", "In a crystal of molecules, the gap in r²SCAN+rVV10 was typically 35 to 45% narrower than by G₀W₀ in our tests."], "caution": "Some of these results are doubtful; see the notes after them.", "values": {"electron_mass_mₑ": 16, "electron_masses_by_direction_mₑ": {"at 2° from b": 6.9, "at 12° from a": 43, "at 11° from the normal to the ab plane": "over 50"}, "electron_density_of_states_mass_mₑ": 10, "effective_density_of_conduction_states_at_300_K_per_cm3": 8.4e+20, "conduction_bottom_at": "near k = (0.26, 0.04, 0.06)", "distance_to_the_next_conduction_band_eV": 0.03, "hole_mass_mₑ": 22, "hole_masses_by_direction_mₑ": {"at 2° from b": 8.8, "at 9° from a": 46, "normal to the ab plane": "over 50"}, "hole_density_of_states_mass_mₑ": 14, "effective_density_of_valence_states_at_300_K_per_cm3": 1.3e+21, "valence_top_at": "zone-boundary point k = (0.5, −0.5, 0)", "distance_to_the_next_valence_band_eV": 0.0}, "structure": {"cell": {"a": 6.926, "b": 7.079, "c": 15.463, "alpha": 101.13, "beta": 79.59, "gamma": 96.96}, "sites": [["C", "2i", 0.0649, 0.0807, 0.3298], ["C", "2i", 0.0964, 0.2914, 0.3126], ["C", "2i", 0.1075, 0.9625, 0.1618], ["C", "2i", -0.005, 0.0729, 0.7473], ["C", "2i", 0.1356, 0.3206, 0.2166], ["C", "2i", 0.1418, 0.8062, 0.0928], ["C", "2i", 0.1578, 0.1513, 0.1446], ["C", "2i", 0.1685, 0.2688, 0.4998], ["C", "2i", 0.2238, 0.8404, 0.008], ["C", "2i", 0.2563, 0.0453, 0.3576], ["C", "2i", 0.2378, 0.1808, 0.0578], ["C", "2i", 0.2772, 0.3875, 0.3565], ["C", "2i", 0.2719, 0.0262, -0.011], ["C", "2i", 0.2167, 0.0846, 0.7438], ["C", "2i", 0.308, 0.2432, 0.4158], ["C", "2i", 0.5059, 0.2651, 0.4385], ["H", "2i", -0.0341, 0.2155, 0.7378], ["H", "2i", 0.1059, 0.6602, 0.1057], ["H", "2i", 0.0319, 0.6309, 0.655], ["H", "2i", 0.0514, 0.9249, 0.6125], ["H", "2i", 0.2412, 0.9244, 0.3931], ["H", "2i", 0.2547, 0.5313, 0.3945], ["H", "2i", 0.2751, 0.3276, 0.0459], ["H", "2i", 0.3741, 1.0244, 0.3002], ["H", "2i", 0.3364, 0.0485, 0.9223], ["H", "2i", 0.41, 0.3961, 0.3065], ["O", "2i", 0.1589, 0.4854, 0.2009], ["N", "2i", 0.0565, 0.2878, 0.565], ["N", "2i", 0.3383, 0.7188, 0.543], ["Br", "2i", 0.2711, 0.6251, 0.9156], ["F", "2i", 0.2763, 0.9151, 0.7534], ["F", "2i", 0.2797, 0.2204, 0.8091], ["F", "2i", 0.3177, 0.1283, 0.6664]], "relaxed_in": "r²SCAN+rVV10", "starting_structure": "a measured one from the Crystallography Open Database"}, "ground_state": {"method": "r²SCAN+rVV10", "program": "dft", "energy_above_hull_meV_per_atom": 346, "magnetic_order": "none"}, "notes_on_the_results": {"notes": ["Electrons, whose edge lies at a point near k = (0.26, 0.04, 0.06): 6.88 mₑ at 2° from b, 43.4 at 12° from a and 69 at 11° from the normal to the ab plane, with a harmonic mean of 16.4. Their density-of-states mass, with all bands and valleys, is 10.4 mₑ. At the edge's own wavevector, the next band lies 0.10 eV higher. Among the states within 0.1 eV of the edge, that vertical distance falls to about 0.03 eV.", "Holes, whose edge lies at the zone-boundary point k = (0.5, −0.5, 0): 8.85 mₑ at 2° from b, 45.6 at 9° from a and 1600 normal to the ab plane, with a harmonic mean of 22.1. Their density-of-states mass, with all bands and valleys, is 13.7 mₑ. At the edge's own wavevector, the next band lies 0.02 eV lower. Among the states within 0.1 eV of the edge, that vertical distance falls to zero.", "HSE06 puts the valence top at zone-boundary point k = (0, 0.5, −0.5), so the holes' masses may differ from these.", "The remaining notes are on the crystal's structure and ground state.", "The crystal's relaxation moved far from the starting structure.", "Its volume ends 8% smaller and its cell's c ends 7% shorter than in the measured structure from which it began. The calculation leaves out thermal and zero-point expansion."], "on_the_method": {"known_error": "We have no test on crystals of molecules or on bands as narrow as its electrons' and holes', whose masses depend strongly on the functional, and whose real carriers often hop as small polarons."}}, "run_times": {"this_property": ["r²SCAN+rVV10 single point with band energies, 5 runs (66 atoms, 16 k-points): from 8 s (bands at 2 k-points) to 3.6 min (bands at 320 k-points) on 16 vCPUs, summing to 6.4 min.", "BoltzTraP2, band interpolation and Boltzmann transport (66 atoms, 6 bands, 86 irreducible k-points): 3 s on 4 vCPUs (AMD EPYC).", "Together these used 1.7 vCPU-hours."]}}